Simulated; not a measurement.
{"subject": "A step of wet etching: the Si–O bond of Si(OSiH₃)(OH)₂–OSiH₃, attacked in water by F⁻, with 4 further water molecules", "context": "The cluster is a free molecule that stands for one site of SiO₂, with no lattice to hold it. The etchant is met in ammonium fluoride and buffered HF. Clusters and etchants are crossed systematically, so this needn't be a workable etch, and one step's rate isn't a film's etch rate.", "cluster_smiles": "O[Si:1](O)(O[SiH3])[O:2][SiH3]", "etchant_smiles": "[F-:3]", "numbered_atoms": "1 is the centre, 2 leaves it, and 3 or an atom like it attacks. Protons on N, O, S and halogens are free to move, so the names are of the starting forms.", "total_charge": -1, "method": {"search": "A learned potential (OrbMol-v2), with a correction for the solvent that we fitted to DFT, searched at random for the complexes, intermediates and saddles, with protons passing directly or by way of the other molecules. It kept only paths on which the named etchant breaks the named bond, though a water may bind the centre too, and which leave the cluster's other bonds whole. So an attack by another of the molecules, on another bond or on a capping group may be faster. Most of that search ran on a quicker network that we taught to copy the potential, which then refined the lowest. All structures are closed shells, so no path by way of radicals, or of the solid's own electrons and holes, was searched.", "structures_and_vibrations": "B3LYP-D4 in PySCF, in a C-PCM continuum of water with SMD's radii (but at least 2 Å for metals), then converged the lowest candidates, followed each saddle downhill to both its ends by relaxations in short steps, and gave the vibrations, by differences of its forces. Its basis is def2-SVP on H to F, and def2-TZVP on heavier atoms without the main groups' f functions, with diffuse functions on N, chalcogens and halogens. Every structure, vibration and energy here is from DFT or beyond. ", "energies": "Final energies are single points by PySCF, in the def2-TZVPD basis with density fitting, in SMD's continuum of water at 25 °C, with SMD18's radii for Br and I and at least 2 Å for each metal. Elements past Kr have def2's scalar-relativistic core potentials, and there is no other relativity, no spin–orbit coupling and no counterpoise correction. The second continuum is C-PCM, with 1.2 times the van der Waals radii (1.32 Å for H, and at least 2.4 Å for metals) and no surface tensions. The values in a vacuum are on the same structures. There most ions with two or more negative charges don't bind their last electrons, which only the basis holds in. CCSD(T) is a composite estimate of its basis limit in a vacuum, with ωB97M-V's solvation energy added: Hartree–Fock in quadruple zeta, MP2's correlation extrapolated from triple and quadruple zeta (both by PySCF), and Psi4's DLPNO-CCSD(T) less its local MP2 in triple zeta, with its normal cut-offs, but for a tight one on pairs and looser ones on triples. The bases are jun-cc-pV(n+d)Z for H, B to F and Al to Cl, cc-pwCVnZ for the d block, and aug-cc-pwCVnZ less its highest diffuse shell for the heavier p block, with core potentials from Cu on. The d block's outer cores and the heavier p block's d shells are correlated, and other cores are frozen. On 14 small reactions of ours, the local approximation was 0.014 eV (0.6% of their mean size) from canonical CCSD(T) on average, and at most 0.04 eV (3%), and bound every complex a little too weakly.", "charges_and_bond_orders": "Charges, Wiberg's bond orders (both in intrinsic atomic orbitals) and frontier levels are ωB97M-V's in SMD. Atoms are numbered by their lines in that point's own structure, and angles are in degrees.", "free_energies": "A free energy adds to each method's energy the zero-point and thermal terms of a rigid rotor and harmonic oscillator, with Grimme's free-rotor entropy for soft modes, at 1 mol/L. Each state is the lowest arrangement that was found for it, with no symmetry number or entropy of conformers, so values are for one bond. Changes of conformer and of hydrogen bonds, the moves of protons away from an intermediate's centre or within the reactants' and products' complexes, and a metal's uptake of water are all taken to be fast.", "barriers_and_rates": "The barrier is the largest rise in free energy along the path, from the separate reactants, their complex, or any intermediate that is reached before that rise's top. B3LYP-D4, with estimated thermal terms, judges which minima off the path are so reached. But where such a minimum seemed deep enough to raise the barrier, and its way in lay within about 30 kJ/mol of that top, ωB97M-V at 25 °C settles it for all methods. Every method's barrier is along the path that is lowest by ωB97M-V, which needn't be its own lowest. Rates are Eyring's, with no tunnelling or recrossing. The continuum is that of pure water at 25 °C at every temperature, which is a rough stand-in for a hot or concentrated bath, and its own entropy is counted in the energy. Bringing molecules together costs a gas's entropy here, so a barrier from the separate reactants probably grows too fast with temperature, by roughly 15 kJ/mol in 100 K, and these rates give no reliable activation energy."}, "known_errors": "These calculations missed their check against measurements, in every method. On 31 measured rates of molecules in water, ωB97M-V's barriers are 13 kJ/mol (17%) off on average, which is over a hundredfold in rate. It orders 49 of 53 clearly different pairs of molecules' rates rightly, but its differences are about as far off as the measured ones are large. Against 19 etch rates of Si, Ge and their compounds, each taken as one site's barrier, it's 27 kJ/mol (30%) off, and orders only 16 of 21 clear pairs rightly, so it doesn't predict selectivities. Its 22 activation energies are 30 kJ/mol (51%) too low on average. No molecule tested an oxidation, fluoride's attack on Si, or any bond of Si or Ge but Si–O, and nothing tested HfO₂, ZrO₂, a low-k film or any III–V compound but AlN. For Si–O bonds, ωB97M-V's barriers are 13 kJ/mol (19%) too high on average for four methylsiloxanes with H₃O⁺ and OH⁻, but 30 (30%) too low against six etch rates of silica. In our own tests, three new searches in place of the one, with an earlier and less thorough way of following them up, moved 102 barriers by 4 kJ/mol (6%) on average, 13 of them by over 10, and by at most 26. Converging and vibrating the structures again in a triple-zeta basis on every atom moved 21 smaller cases' barriers by 1.2 kJ/mol (1.4%) on average, and by at most 4. The forces leave out the grid's response. Adding it, on a finer grid, moved 34 structures' free energies by 0.3 kJ/mol on average (0.4% of a typical barrier), and by at most 3.", "separate_reactants": {"about": "The zero of every level is the cluster alone at 1 mol/L, and the etchant together with its waters at 1 mol/L, each in the continuum. The etchant's waters are arranged as in a further search, for forms with fewer hydrogen bonds, whose softer vibrations lower the free energy. ", "cluster": {"centre": "Si2", "centre's_charge": 1.96, "centre's_neighbours": [{"atoms": "Si2–O6", "group": "O(Si), which leaves", "length_ang": 1.619, "bond_order": 0.73, "charge": -1.02, "hydrogen_bonds_accepted": 0}, {"atoms": "Si2–O1", "group": "OH", "length_ang": 1.633, "bond_order": 0.76, "charge": -0.91, "hydrogen_bonds_accepted": 0, "angle_from_the_leaving_atom": 105}, {"atoms": "Si2–O3", "group": "OH", "length_ang": 1.636, "bond_order": 0.75, "charge": -0.91, "hydrogen_bonds_accepted": 0, "angle_from_the_leaving_atom": 112}, {"atoms": "Si2–O4", "group": "O(Si)", "length_ang": 1.619, "bond_order": 0.72, "charge": -1.02, "hydrogen_bonds_accepted": 0, "angle_from_the_leaving_atom": 111}], "highest_filled_eV": -11.099, "lowest_empty_eV": 0.637, "imaginary_modes_counted_as_real_per_cm": ["16i"]}, "etchant_with_its_waters": {"molecules": "F⁻ + 4 H₂O", "highest_filled_eV": -11.175, "imaginary_modes_counted_as_real_per_cm": ["52i", "10i"]}}, "mechanism": "associative: the centre takes a new group, and the bond breaks afterwards", "lowest_path_found": [{"point": "the reactants' complex", "molecules": "Si₃H₈O₄ + F⁻ + 4 H₂O", "free_energy_at_25_C_kJ_per_mol": {"ωB97M-V": 29.3, "PBE0-D3(BJ)": 20.9, "r²SCAN-D4": 16.9, "LC-ωPBE-D3(BJ)": 32.9, "ωB97M-V in C-PCM": 19.4}, "energy_without_thermal_terms_by_ωB97M-V_kJ_per_mol": -61.0, "centre": "Si2", "centre's_charge": 1.93, "centre's_neighbours": [{"atoms": "Si2–O6", "group": "O(Si), which leaves", "length_ang": 1.627, "bond_order": 0.71, "charge": -1.02, "hydrogen_bonds_accepted": 0}, {"atoms": "Si2–O1", "group": "OH", "length_ang": 1.618, "bond_order": 0.8, "charge": -0.96, "hydrogen_bonds_accepted": 0, "angle_from_the_leaving_atom": 107}, {"atoms": "Si2–O3", "group": "OH", "length_ang": 1.624, "bond_order": 0.79, "charge": -0.94, "hydrogen_bonds_accepted": 0, "angle_from_the_leaving_atom": 107}, {"atoms": "Si2–O4", "group": "O(Si)", "length_ang": 1.65, "bond_order": 0.68, "charge": -1.02, "hydrogen_bonds_accepted": 1, "angle_from_the_leaving_atom": 109}]}, {"point": "saddle 1", "what": "Between the two ends of its descents, Si2–F8 forms.", "unstable_mode_per_cm": "152i", "that_mode_mostly_changes": ["Si2–F8"], "free_energy_at_25_C_kJ_per_mol": {"ωB97M-V": 52.3, "PBE0-D3(BJ)": 60.6, "r²SCAN-D4": 47.5, "LC-ωPBE-D3(BJ)": 64.4, "ωB97M-V in C-PCM": 49.2}, "energy_without_thermal_terms_by_ωB97M-V_kJ_per_mol": -46.3, "centre": "Si2", "centre's_charge": 1.89, "centre's_neighbours": [{"atoms": "Si2–O6", "group": "O(Si), which leaves", "length_ang": 1.672, "bond_order": 0.64, "charge": -1.03, "hydrogen_bonds_accepted": 0}, {"atoms": "Si2–O1", "group": "OH", "length_ang": 1.656, "bond_order": 0.72, "charge": -0.89, "hydrogen_bonds_accepted": 1, "angle_from_the_leaving_atom": 98}, {"atoms": "Si2–O3", "group": "OH", "length_ang": 1.664, "bond_order": 0.7, "charge": -0.88, "hydrogen_bonds_accepted": 1, "angle_from_the_leaving_atom": 96}, {"atoms": "Si2–O4", "group": "O(Si)", "length_ang": 1.64, "bond_order": 0.71, "charge": -1.01, "hydrogen_bonds_accepted": 0, "angle_from_the_leaving_atom": 100}, {"atoms": "Si2–F8", "group": "F", "length_ang": 2.16, "bond_order": 0.23, "charge": -0.66, "hydrogen_bonds_accepted": 2, "angle_from_the_leaving_atom": 176}]}, {"point": "intermediate 1", "what": "an adduct", "molecules": "Si₃H₈O₄F⁻ + 4 H₂O", "free_energy_at_25_C_kJ_per_mol": {"ωB97M-V": 38.2, "PBE0-D3(BJ)": 43.5, "r²SCAN-D4": 33.4, "LC-ωPBE-D3(BJ)": 49.4, "ωB97M-V in C-PCM": 32.8}, "energy_without_thermal_terms_by_ωB97M-V_kJ_per_mol": -62.7, "centre": "Si2", "centre's_charge": 1.89, "centre's_neighbours": [{"atoms": "Si2–O6", "group": "O(Si), which leaves", "length_ang": 1.762, "bond_order": 0.54, "charge": -1.02, "hydrogen_bonds_accepted": 1}, {"atoms": "Si2–O1", "group": "OH", "length_ang": 1.686, "bond_order": 0.68, "charge": -0.89, "hydrogen_bonds_accepted": 1, "angle_from_the_leaving_atom": 92}, {"atoms": "Si2–O3", "group": "OH", "length_ang": 1.686, "bond_order": 0.68, "charge": -0.88, "hydrogen_bonds_accepted": 1, "angle_from_the_leaving_atom": 92}, {"atoms": "Si2–O4", "group": "O(Si)", "length_ang": 1.668, "bond_order": 0.66, "charge": -1.01, "hydrogen_bonds_accepted": 0, "angle_from_the_leaving_atom": 92}, {"atoms": "Si2–F8", "group": "F", "length_ang": 1.747, "bond_order": 0.45, "charge": -0.61, "hydrogen_bonds_accepted": 1, "angle_from_the_leaving_atom": 178}]}, {"point": "saddle 2", "what": "Between the two ends of its descents, Si2–O6 breaks.", "unstable_mode_per_cm": "148i", "that_mode_mostly_changes": ["Si2–O6"], "free_energy_at_25_C_kJ_per_mol": {"ωB97M-V": 76.8, "PBE0-D3(BJ)": 76.7, "r²SCAN-D4": 65.3, "LC-ωPBE-D3(BJ)": 88.5, "ωB97M-V in C-PCM": 67.6}, "energy_without_thermal_terms_by_ωB97M-V_kJ_per_mol": -18.0, "centre": "Si2", "centre's_charge": 1.95, "centre's_neighbours": [{"atoms": "Si2–O6", "group": "O(Si), which leaves", "length_ang": 2.394, "bond_order": 0.19, "charge": -1.04, "hydrogen_bonds_accepted": 2}, {"atoms": "Si2–O1", "group": "OH", "length_ang": 1.643, "bond_order": 0.75, "charge": -0.91, "hydrogen_bonds_accepted": 0, "angle_from_the_leaving_atom": 79}, {"atoms": "Si2–O3", "group": "OH", "length_ang": 1.634, "bond_order": 0.76, "charge": -0.9, "hydrogen_bonds_accepted": 1, "angle_from_the_leaving_atom": 85}, {"atoms": "Si2–O4", "group": "O(Si)", "length_ang": 1.63, "bond_order": 0.7, "charge": -1.01, "hydrogen_bonds_accepted": 0, "angle_from_the_leaving_atom": 83}, {"atoms": "Si2–F8", "group": "F", "length_ang": 1.647, "bond_order": 0.56, "charge": -0.62, "hydrogen_bonds_accepted": 0, "angle_from_the_leaving_atom": 175}]}, {"point": "the products' complex", "molecules": "Si₂H₄O₃F⁻ + SiH₄O + 4 H₂O", "free_energy_at_25_C_kJ_per_mol": {"ωB97M-V": 45.1, "PBE0-D3(BJ)": 37.3, "r²SCAN-D4": 30.6, "LC-ωPBE-D3(BJ)": 53.5, "ωB97M-V in C-PCM": 37.7}, "energy_without_thermal_terms_by_ωB97M-V_kJ_per_mol": -48.8, "centre": "Si2", "centre's_charge": 1.93, "centre's_neighbours": [{"atoms": "Si2–O6", "group": "OH(Si), which leaves", "length_ang": 3.572, "bond_order": 0, "charge": -0.93, "hydrogen_bonds_accepted": 1}, {"atoms": "Si2–O1", "group": "O", "length_ang": 1.578, "bond_order": 0.97, "charge": -1.07, "hydrogen_bonds_accepted": 2}, {"atoms": "Si2–O3", "group": "OH", "length_ang": 1.636, "bond_order": 0.75, "charge": -0.95, "hydrogen_bonds_accepted": 0}, {"atoms": "Si2–O4", "group": "O(Si)", "length_ang": 1.644, "bond_order": 0.68, "charge": -1.03, "hydrogen_bonds_accepted": 0}, {"atoms": "Si2–F8", "group": "F", "length_ang": 1.629, "bond_order": 0.59, "charge": -0.6, "hydrogen_bonds_accepted": 0}], "imaginary_modes_counted_as_real_per_cm": ["11i"]}], "barrier": {"at_25_C_kJ_per_mol": {"ωB97M-V": 76.8, "PBE0-D3(BJ)": 76.7, "r²SCAN-D4": 65.3, "LC-ωPBE-D3(BJ)": 88.5, "ωB97M-V in C-PCM": 67.6}, "range_over_the_methods_kJ_per_mol": 23.2, "that_range_as_percent_of_ωB97M-V's_barrier": 30, "by_ωB97M-V_it_runs": "from the separate reactants to saddle 2", "its_parts_by_ωB97M-V_kJ_per_mol": {"energy_in_a_vacuum": -111.2, "the_continuum": 93.2, "zero_point_energy": 20.4, "thermal_enthalpy": -10.6, "minus_T_times_entropy": 85.1}, "the_same_rise_by_the_structures'_B3LYP-D4_kJ_per_mol": 86.8}, "rates": [{"celsius": 25, "barrier_by_ωB97M-V_kJ_per_mol": 76.8, "log10_of_the_rate_per_second_with_1_mol_per_L_of_etchant": {"ωB97M-V": -0.7, "PBE0-D3(BJ)": -0.6, "r²SCAN-D4": 1.3, "LC-ωPBE-D3(BJ)": -2.7, "ωB97M-V in C-PCM": 0.9}, "log10_of_the_dilute_rate_constant_from_the_separate_reactants_by_ωB97M-V_L_per_mol_s": -0.7}, {"celsius": 80, "barrier_by_ωB97M-V_kJ_per_mol": 91.2, "log10_of_the_rate_per_second_with_1_mol_per_L_of_etchant": {"ωB97M-V": -0.6, "PBE0-D3(BJ)": -0.6, "r²SCAN-D4": 1.1, "LC-ωPBE-D3(BJ)": -2.3, "ωB97M-V in C-PCM": 0.7}}], "net_reaction": {"about": "That bond's reaction with the neutral reagent, between separate molecules in the continuum with no explicit water, each at 1 mol/L but for water, which is pure. Against eight measured equilibria, ωB97M-V's net reactions are 28 kJ/mol (109%) too favourable for the four in which HF replaces a borate's OH, and 6 (47%) off on average for the rest. Against the NBS tables (Wagman et al., J. Phys. Chem. Ref. Data 11, Suppl. 2, 1982), ωB97M-V in SMD hydrates a lone HF 14 kJ/mol (43%) too weakly, and a water 4 kJ/mol (16%) too strongly, which by itself makes the side with HF too high.", "smiles": "F + O[Si](O)(O[SiH3])O[SiH3] >> O[SiH3] + O[Si](O)(F)O[SiH3]", "free_energy_at_25_C_kJ_per_mol": {"ωB97M-V": -26.8, "PBE0-D3(BJ)": -24.6, "r²SCAN-D4": -29.7, "LC-ωPBE-D3(BJ)": -23.0, "CCSD(T)": -25.6, "ωB97M-V in C-PCM": -24.1}, "energy_without_thermal_terms_by_ωB97M-V_kJ_per_mol": -21.8}, "starts_in_the_search": 9189, "series": ["Si–OSiH₃, with OH or OSiH₃ on the centre, in which what changes is the number of OSiH₃ groups on the centre", "Si(OSiH₃)–OSiH₃, with OH or F on the centre, in which what changes is the number of F groups on the centre", "Si(OSiH₃)(OH)₂–OSiH₃ with each etchant"], "structures_ang": {"the separate cluster": ["O -2.441 0.734 0.450", "Si -0.810 0.674 0.385", "O -0.113 2.071 0.872", "O -0.294 0.429 -1.129", "Si 0.935 0.482 -2.228", "O -0.396 -0.566 1.340", "Si 0.429 -1.984 1.510", "H -2.897 1.464 0.005", "H -0.295 2.407 1.763", "H 0.892 1.777 -2.947", "H 2.237 0.339 -1.533", "H 0.745 -0.633 -3.183", "H 1.373 -1.848 2.644", "H 1.174 -2.278 0.263", "H -0.540 -3.069 1.789"], "the reactants' complex": ["O 1.115 0.102 1.598", "Si 0.850 -1.006 0.449", "O -0.488 -1.903 0.654", "O 0.777 -0.280 -1.031", "Si 1.753 0.612 -2.029", "O 2.123 -2.018 0.473", "Si 2.820 -3.375 -0.141", "F -0.317 2.156 1.745", "O -2.519 1.169 2.683", "O -1.994 0.594 -1.624", "O -1.170 2.974 -0.555", "O -2.848 -0.682 0.680", "H 0.537 0.935 1.649", "H -1.386 -1.461 0.699", "H 2.984 -0.153 -2.340", "H 2.118 1.891 -1.375", "H 0.991 0.878 -3.269", "H 2.772 -3.346 -1.623", "H 4.229 -3.411 0.314", "H 2.105 -4.578 0.350", "H -3.185 1.873 2.696", "H -1.682 1.603 2.352", "H -1.156 0.098 -1.605", "H -1.730 1.487 -1.283", "H -0.417 3.339 -1.043", "H -0.799 2.686 0.328", "H -2.797 -0.008 1.402", "H -2.685 -0.176 -0.152"], "saddle 1": ["O 1.093 -0.135 -0.361", "Si -0.378 0.624 -0.407", "O -1.740 -0.142 0.162", "O -0.370 2.264 -0.374", "Si -0.285 3.437 0.783", "O -0.710 0.362 -2.024", "Si 0.032 -0.320 -3.311", "F -0.065 0.851 1.719", "O 0.024 -1.686 2.757", "O -1.996 -2.770 -0.669", "O 2.530 0.668 1.927", "O 0.659 -2.900 0.228", "H 1.685 0.065 0.396", "H 0.930 -2.007 -0.071", "H -1.397 3.349 1.758", "H -0.419 4.721 0.048", "H 1.020 3.447 1.482", "H -0.872 -0.190 -4.480", "H 0.308 -1.761 -3.080", "H 1.316 0.360 -3.626", "H -0.015 -0.755 2.447", "H 0.245 -2.189 1.945", "H -2.000 -1.815 -0.425", "H -2.073 -2.781 -1.635", "H 2.963 1.516 1.751", "H 1.576 0.890 2.062", "H -0.254 -2.989 -0.128", "H -1.806 -0.116 1.129"], "intermediate 1": ["O -0.770 -0.554 -1.253", "Si -0.446 0.242 0.197", "O 1.110 0.244 0.848", "O -1.632 1.168 0.917", "Si -2.153 2.721 0.813", "O -0.901 -1.174 1.142", "Si -2.045 -1.363 2.296", "F 0.051 1.613 -0.765", "O 0.770 -3.311 0.402", "O 3.226 0.033 -0.955", "O 1.611 -1.993 -2.007", "O 1.974 1.889 -2.650", "H -1.213 -1.402 -1.101", "H 1.227 -0.456 1.507", "H -3.277 2.867 1.770", "H -2.645 3.044 -0.550", "H -1.085 3.683 1.183", "H -3.420 -1.133 1.781", "H -1.964 -2.770 2.770", "H -1.827 -0.474 3.467", "H 0.158 -2.611 0.717", "H 1.134 -2.941 -0.432", "H 2.548 0.139 -0.249", "H 2.968 0.718 -1.610", "H 2.296 -1.360 -1.688", "H 0.785 -1.472 -1.936", "H 1.234 1.846 -2.005", "H 2.285 2.806 -2.612"], "saddle 2": ["O 0.287 1.167 -1.684", "Si 0.260 1.522 -0.081", "O 1.302 0.798 0.947", "O -1.146 2.027 0.571", "Si -2.242 3.252 0.649", "O -0.854 -0.596 -0.104", "Si -2.467 -0.621 0.041", "F 1.059 2.957 -0.209", "O 0.377 -2.339 -1.693", "O 3.711 -0.208 -0.075", "O 2.523 -2.760 0.010", "O 0.625 -1.669 1.808", "H -0.153 0.321 -1.865", "H 1.071 -0.081 1.347", "H -1.675 4.395 1.405", "H -3.444 2.742 1.346", "H -2.607 3.700 -0.717", "H -3.157 0.359 -0.850", "H -3.008 -1.967 -0.324", "H -2.938 -0.345 1.431", "H -0.138 -1.716 -1.099", "H -0.200 -3.107 -1.817", "H 2.908 0.255 0.253", "H 3.825 0.108 -0.984", "H 3.013 -1.911 -0.066", "H 1.803 -2.684 -0.661", "H 1.315 -2.163 1.310", "H -0.049 -1.435 1.110"], "the products' complex": ["O 0.199 0.657 -1.764", "Si 0.378 1.893 -0.800", "O 1.826 2.039 -0.051", "O -0.825 1.972 0.317", "Si -1.107 2.249 1.913", "O -1.711 -0.963 -1.288", "Si -2.889 -0.610 -0.193", "F 0.250 3.303 -1.605", "O 0.229 -2.833 -0.589", "O 2.937 -0.317 0.601", "O 0.799 -1.611 1.815", "O 2.068 -1.187 -1.882", "H -0.964 -0.277 -1.477", "H 2.273 1.194 0.233", "H -2.572 2.299 2.121", "H -0.503 3.539 2.329", "H -0.528 1.156 2.733", "H -3.574 0.670 -0.503", "H -3.876 -1.716 -0.259", "H -2.357 -0.541 1.193", "H -0.547 -2.289 -0.855", "H 0.963 -2.424 -1.101", "H 2.224 -0.756 1.125", "H 2.827 -0.700 -0.299", "H 0.084 -0.979 1.981", "H 0.536 -2.085 0.985", "H 2.478 -1.234 -2.758", "H 1.382 -0.449 -1.922"]}, "run_times": ["search by a learned potential (OrbMol-v2) plus a model of solvation (28 atoms): 882 s on 32 vCPUs (AMD EPYC).", "convergence of saddles, with the descents to their ends, by B3LYP-D4 in C-PCM water, in PySCF, 2 runs (28 atoms): 610 to 756 s each on 8 vCPUs (AMD EPYC, Intel Xeon).", "relaxation of the lowest candidates by B3LYP-D4 in C-PCM water, in PySCF, 3 runs (28 atoms): 491 to 661 s each on 8 vCPUs (Intel Xeon).", "vibrations by B3LYP-D4 in C-PCM water, in PySCF, 5 runs (28 atoms): 411 to 794 s each on 32 vCPUs (AMD EPYC, Intel Xeon).", "search by a learned potential (OrbMol-v2) plus a model of solvation, 3 runs (11 to 15 atoms): 97 to 417 s each on 16 vCPUs (AMD EPYC).", "relaxation of the lowest candidates by B3LYP-D4 in C-PCM water, in PySCF, 5 runs (2 to 15 atoms): 12 to 315 s each on 4 vCPUs (AMD EPYC, Intel Xeon).", "vibrations by B3LYP-D4 in C-PCM water, in PySCF (15 atoms): 145 s on 16 vCPUs (AMD EPYC).", "vibrations by B3LYP-D4 in C-PCM water, in PySCF, 4 runs (2 to 13 atoms): 7 to 245 s each on 4 vCPUs (AMD EPYC).", "search by a learned potential (OrbMol-v2) plus a model of solvation, 2 runs (2 to 6 atoms): 11 to 18 s each on 4 vCPUs (AMD EPYC).", "def2-TZVPD single points in PySCF, in four functionals in SMD water, and in ωB97M-V also in C-PCM and a vacuum, 5 runs (28 atoms): 590 to 881 s each on 8 vCPUs (AMD EPYC, Intel Xeon).", "def2-TZVPD single points in PySCF, in four functionals in SMD water, and in ωB97M-V also in C-PCM and a vacuum, 5 runs (2 to 15 atoms): 11 to 253 s each on 4 vCPUs (AMD EPYC)."]}